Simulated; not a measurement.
{"formula": "LaAc2NpO8", "space_group": "P2/m", "property": "band gap", "method": {"name": "HSE06, without phonons or spin–orbit coupling, but for the values that name the coupling", "program": "dft", "known_error": "In our three tests on gaps that end in an empty f level, HSE06 without spin–orbit coupling lay 0 to 1.1 eV above the measured optical gap."}, "notes": ["HSE06's band edges were sought on its k-mesh, at points where the ground state's bands lie at or near their edges, and where its own levels pointed to a narrower gap. So a place that symmetry doesn't fix is usually taken from those bands, and is only rough.", "The change that spin–orbit coupling makes to the gap is from HSE06 made self-consistent with it.", "Coordinates of k are in the reciprocal axes of the conventional cell."], "values": {"band_gap_eV": 2.12, "gap_type": "indirect", "valence_top_at": "zone-boundary point k = (0, 0.5, 0)", "conduction_bottom_at": "zone-boundary point k = (0.5, 0.5, 0)", "least_direct_gap_eV": 2.31, "least_direct_gap_at": "near k = (0.44, 0.03, −0.06)", "band_gap_with_spin_orbit_eV": 1.91, "least_direct_gap_with_spin_orbit_eV": 2.1}, "structure": {"cell": {"a": 4.125, "b": 7.855, "c": 5.775, "beta": 95.41}, "sites": [["La", "1a", 0, 0, 0], ["Ac", "2l", 0.5, 0.2498, 0.5], ["Np", "1b", 0, 0.5, 0], ["O", "2m", 0.4948, 0, 0.2499], ["O", "2n", 0.4179, 0.5, 0.2013], ["O", "4o", 0.0451, 0.2919, 0.7785]], "relaxed_in": "r²SCAN", "starting_structure": "a calculated one from the Alexandria database"}, "ground_state": {"method": "r²SCAN", "program": "dft", "energy_above_hull_meV_per_atom": 27, "band_gap_eV": 0.89, "band_gap_with_spin_orbit_eV": 0.78, "magnetic_order": "none"}, "run_times": {"this_property": ["HSE06 single point with band energies, 2 runs (12 atoms): 96 s (24 k-points, bands at 2 k-points) and 14 min (84 k-points, bands at 9 k-points) on 16 vCPUs (Intel Xeon).", "HSE06+SOC single point with band energies (12 atoms, 24 k-points, bands at 2 k-points): 4.1 min on 32 vCPUs (AMD EPYC).", "Together these used 6.4 vCPU-hours."]}}